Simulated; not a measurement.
{"material": "amorphous SiO₂/largely crystalline HfO₂ with an oxide layer of 75% Pr and 25% Sc", "family": "dipole layers between amorphous silica and largely crystalline hafnia", "design": {"dopant": "Pr", "codopant": "Sc", "share": 25}, "added_cations_1e14_per_cm2": {"Pr": 5.44, "Sc": 1.81}, "method": "Learned potentials made this structure. NEP89 quenched the two films, and PET-MAD relaxed them, and then, with every mass set to 25 u, melted the middle of the stack at 5000 K, held it at 3200 K for 4.5 ps, cooled it to 1400 K in 9 ps and then to 100 K, and relaxed it. r²SCAN in our DFT code at 500 eV (PAW, Γ point, dipole correction) then relaxed it for up to 12 steps, towards 0.12 eV/Å. Atoms tagged 0 stayed where the potentials put them, and those tagged 2 moved as one body. The undoped stacks' and crystalline oxides' values were calculated beforehand in our DFT code, with the same PAW files. A threshold shift is the vacuum step of a blank, which is the same stack with a layer of HfO₂, less this stack's. The learned potential is poor for open 4f shells, so it melted La in place of Pr, and only the DFT relaxation tells the two apart. There Pr is trivalent, with its 4f electrons held in the core, so their levels are left out of the gap.", "check_against_measurements": "This method missed its check: for six elements, differences between mean shifts were 0.32 V off, where 0.25 was allowed and predicting no change gives 0.44. That supports a large change's direction, and not its size. The other quantities are unchecked. No measured shift was compared for Pr. Measured with Sc alone, in other stacks: −0.05 V for a whole film of its oxide, with fixed charge taken out (Adachi et al., ECS Transactions 11(4), 157, 2007).", "limits": "There is no silicon channel, gate metal or fixed charge, and the layer was put at the interface by hand. The potentials have no explicit long-range electrostatics. PET-MAD's energies favour large dipoles more than r²SCAN's do, so it probably exaggerates differences between layers. The slab's free faces can set its gap. The melt's height is fixed by an assumed volume for each oxide, which the added thickness mostly repeats.", "note": "This is one small glass. Its step scatters from glass to glass by 0.6 to 1.2 V, depending on the layer, so only the mean of many is a prediction. A state's shares are as our DFT code divides it among the atoms, and another division would give other shares.", "caution": "Some of these results are doubtful; see the notes after them.", "zero_of_the_shifts": "The blank only adds HfO₂ to HfO₂, which should shift nothing, yet its vacuum step lies 0.26 ± 0.05 V from that of the stack with no layer, for an unknown cause. So the zero of these shifts is unsure by about that much, and those from the blank were mostly more negative than the measured ones.", "threshold_shift_of_all_cells_V": {"mean": -0.651, "standard_error": 0.072, "cells": 128, "mean_from_the_stack_with_no_layer": -0.387}, "r2SCAN": {"vacuum_step_hafnia_less_silica_eV": -0.671, "slab_gap_eV": 4.42, "highest_filled_state_shares": {"O": 0.95, "Si": 0.0, "Hf": 0.05, "Pr": 0.0, "Sc": 0.0}, "lowest_empty_state_shares": {"O": 0.55, "Si": 0.06, "Hf": 0.17, "Pr": 0.16, "Sc": 0.06}, "threshold_shift_V": -0.747, "largest_force_left_eV_per_angstrom": 0.096, "dopants": {"Pr": {"effective_coordination_number": 5.5, "oxygen_bond_angstrom": 2.406, "share_of_its_oxygens_on_Si": 0.43, "share_of_its_oxygens_on_Hf": 0.68}, "Sc": {"effective_coordination_number": 4.73, "oxygen_bond_angstrom": 2.054, "share_of_its_oxygens_on_Si": 0.4, "share_of_its_oxygens_on_Hf": 0.6}}, "Si_O_Si_bridges": 42, "oxygens_on_one_Si": 12, "O_O_bonds": 0}, "structure_from_the_learned_potentials": {"cell_angstrom": [10.5, 10.5, 29.0], "elements": "O O O O O O Si O O O O O Si Si O O Si O O Si O O Si Si O O O Si O Si Si O O O O O Si O O O Si O O Si Si Si O Si Si Si Si Si O O Si Si O O O O O Si O O Si O O O O O O O Hf O Hf Hf O Hf Hf Hf O Hf O O O O O O O Hf Hf O Hf Hf O O O O Hf O O O Hf O O O O Hf O O O O O Hf O O O Hf Hf Hf O Hf O O O Hf Hf O O O O O O O O O O Hf Hf O O O Hf O O O O Pr Sc Pr Pr Sc O Pr O O O O O Pr Pr O O O", "tags": "11011101000011110100001111110101011001101010001011111001111110011000000121112121222212212121211121221121211211122111211112222122112212222121112211111111111111111111", "positions_angstrom": [[6.512, 3.527, 11.065], [9.067, 9.454, 12.66], [5.738, 10.232, 6.121], [4.859, 10.484, 13.409], [0.163, 5.105, 12.262], [3.891, 0.239, 10.677], [6.43, 6.566, 7.349], [10.05, 7.409, 11.16], [1.25, 0.537, 7.234], [0.655, 1.933, 5.114], [3.642, 8.702, 6.559], [6.142, 5.999, 8.871], [5.491, 1.206, 14.316], [5.1, 6.865, 9.865], [10.043, 1.384, 8.937], [4.349, 7.429, 13.193], [0.728, 7.141, 7.75], [2.252, 1.829, 9.315], [9.621, 7.134, 5.203], [8.644, 1.46, 8.088], [10.139, 5.967, 7.507], [3.02, 0.403, 5.441], [1.312, 4.528, 13.257], [8.439, 2.024, 13.481], [7.04, 1.271, 13.77], [6.62, 0.839, 10.83], [0.497, 9.809, 10.976], [9.541, 6.2, 12.046], [0.461, 9.756, 5.008], [5.888, 6.98, 13.509], [0.999, 1.764, 8.271], [4.177, 6.037, 10.996], [2.16, 6.698, 7.098], [1.113, 7.661, 9.243], [4.918, 2.339, 9.462], [4.944, 6.432, 6.635], [1.363, 0.512, 5.617], [7.614, 2.415, 8.939], [8.499, 8.787, 15.154], [7.773, 0.113, 7.862], [3.781, 1.182, 9.35], [8.379, 9.39, 5.692], [8.353, 6.507, 16.634], [7.14, 9.61, 6.749], [4.124, 10.233, 6.498], [3.674, 7.267, 7.27], [5.423, 1.251, 15.95], [10.28, 2.947, 6.098], [0.875, 8.225, 10.722], [8.393, 8.397, 13.615], [10.256, 0.002, 12.325], [6.447, 2.237, 10.052], [8.257, 5.504, 11.375], [0.056, 8.493, 7.155], [9.87, 8.713, 5.702], [3.256, 6.699, 12.169], [9.357, 1.408, 12.276], [2.194, 7.813, 11.62], [6.866, 8.214, 13.028], [6.114, 6.859, 15.095], [9.234, 2.045, 14.883], [9.252, 5.818, 6.151], [8.962, 2.128, 6.636], [5.758, 8.105, 10.624], [7.222, 4.495, 12.095], [9.746, 4.379, 5.507], [3.961, 7.389, 8.865], [6.796, 8.162, 7.412], [7.65, 5.815, 6.557], [4.055, 0.388, 7.992], [0.745, 3.134, 7.414], [0.925, 0.18, 13.375], [5.218, 6.635, 22.462], [8.652, 9.4, 20.159], [5.317, 0.103, 17.774], [10.457, 2.956, 16.089], [5.217, 2.751, 23.935], [6.907, 8.228, 19.88], [3.467, 4.047, 23.565], [7.11, 8.121, 16.53], [1.718, 2.752, 23.937], [6.968, 9.298, 23.562], [10.468, 0.268, 22.176], [6.967, 2.798, 21.98], [6.969, 1.526, 18.329], [5.22, 8.003, 23.933], [5.217, 10.444, 23.987], [6.979, 4.495, 18.328], [3.465, 2.796, 21.98], [1.827, 5.736, 18.573], [3.467, 9.298, 23.562], [5.438, 9.183, 16.23], [6.965, 4.047, 23.565], [10.39, 2.752, 19.862], [5.287, 1.586, 20.397], [5.247, 6.885, 20.386], [3.467, 0.27, 22.173], [4.522, 2.479, 13.983], [8.715, 6.634, 22.463], [10.471, 8.048, 21.976], [1.666, 9.334, 19.745], [8.652, 6.852, 20.186], [10.468, 9.295, 23.564], [1.747, 1.889, 20.241], [3.468, 5.52, 22.176], [0.639, 4.406, 14.735], [5.254, 4.052, 20.124], [1.717, 6.634, 22.46], [10.06, 9.456, 18.052], [9.229, 4.224, 16.878], [10.102, 1.718, 18.02], [8.718, 8.002, 23.934], [8.717, 10.444, 23.992], [6.961, 2.946, 19.827], [1.715, 2.028, 16.165], [1.72, 6.829, 20.327], [10.468, 2.795, 21.983], [8.659, 0.313, 18.684], [10.402, 8.258, 19.787], [3.669, 2.647, 19.867], [0.049, 6.838, 18.288], [5.218, 1.384, 22.462], [3.468, 8.047, 21.978], [1.717, 5.193, 23.988], [5.217, 5.194, 23.989], [5.172, 5.505, 18.729], [1.717, 1.384, 22.464], [8.719, 2.753, 23.938], [5.284, 9.458, 19.732], [3.266, 4.261, 18.65], [8.714, 5.193, 23.991], [6.966, 5.52, 22.175], [0.491, 4.285, 18.816], [6.971, 8.048, 21.977], [1.717, 8.002, 23.932], [6.97, 0.272, 22.175], [1.718, 10.443, 23.99], [3.49, 8.419, 19.815], [10.466, 4.048, 23.567], [1.979, 5.877, 16.581], [6.411, 7.127, 18.196], [8.731, 1.517, 20.333], [8.719, 1.385, 22.466], [10.465, 5.52, 22.177], [9.122, 6.902, 13.497], [7.242, 9.517, 17.995], [3.877, 1.62, 18.1], [3.634, 7.646, 16.123], [8.952, 5.395, 18.644], [3.68, 3.168, 16.242], [7.164, 4.647, 15.927], [5.608, 9.858, 11.541], [3.577, 9.454, 17.915], [0.067, 7.012, 15.883], [2.483, 5.714, 13.211], [3.578, 6.922, 18.432], [8.017, 3.614, 13.23], [8.745, 3.98, 20.055], [6.232, 5.487, 12.948], [1.579, 0.01, 17.522], [2.812, 1.202, 12.665], [1.643, 8.667, 15.93], [1.905, 3.186, 12.701], [4.98, 5.037, 16.694]]}, "structure_after_r2SCAN": {"cell_angstrom": [10.5, 10.5, 29.0], "elements": "O O O O O O Si O O O O O Si Si O O Si O O Si O O Si Si O O O Si O Si Si O O O O O Si O O O Si O O Si Si Si O Si Si Si Si Si O O Si Si O O O O O Si O O Si O O O O O O O Hf O Hf Hf O Hf Hf Hf O Hf O O O O O O O Hf Hf O Hf Hf O O O O Hf O O O Hf O O O O Hf O O O O O Hf O O O Hf Hf Hf O Hf O O O Hf Hf O O O O O O O O O O Hf Hf O O O Hf O O O O Pr Sc Pr Pr Sc O Pr O O O O O Pr Pr O O O", "tags": "11011101000011110100001111110101011001101010001011111001111110011000000121112121222212212121211121221121211211122111211112222122112212222121112211111111111111111111", "positions_angstrom": [[6.557, 3.252, 11.077], [9.121, 9.016, 12.66], [5.738, 10.232, 6.121], [4.921, 10.01, 13.372], [0.242, 4.533, 12.161], [3.866, 0.202, 10.703], [6.43, 6.566, 7.349], [10.284, 6.957, 11.149], [1.25, 0.537, 7.234], [0.655, 1.933, 5.114], [3.642, 8.702, 6.559], [6.142, 5.999, 8.871], [5.588, 0.692, 14.303], [5.08, 6.788, 9.862], [10.041, 1.377, 8.934], [4.454, 6.928, 13.334], [0.728, 7.141, 7.75], [2.246, 1.818, 9.293], [9.621, 7.134, 5.203], [8.644, 1.46, 8.088], [10.139, 5.967, 7.507], [3.02, 0.403, 5.441], [1.498, 3.956, 13.028], [8.447, 1.648, 13.456], [7.052, 0.853, 13.577], [6.664, 0.644, 10.584], [0.634, 9.498, 11.153], [9.736, 5.752, 12.024], [0.461, 9.756, 5.008], [6.018, 6.48, 13.593], [0.999, 1.764, 8.271], [4.246, 5.835, 10.934], [2.16, 6.698, 7.098], [1.17, 7.629, 9.234], [4.908, 2.288, 9.429], [4.944, 6.432, 6.635], [1.363, 0.512, 5.617], [7.596, 2.433, 8.861], [8.746, 8.309, 15.178], [7.773, 0.113, 7.862], [3.749, 1.157, 9.373], [8.379, 9.39, 5.692], [8.726, 5.817, 16.31], [7.14, 9.61, 6.749], [4.124, 10.233, 6.498], [3.674, 7.267, 7.27], [5.687, 0.641, 15.917], [10.28, 2.947, 6.098], [1.013, 7.937, 10.795], [8.605, 7.89, 13.654], [10.276, -0.38, 12.448], [6.442, 2.101, 9.951], [8.36, 5.185, 11.414], [0.056, 8.493, 7.155], [9.87, 8.713, 5.702], [3.371, 6.355, 12.201], [9.404, 1.026, 12.305], [2.343, 7.533, 11.688], [7.08, 7.612, 13.126], [6.27, 6.213, 15.156], [9.09, 1.712, 14.945], [9.252, 5.818, 6.151], [8.962, 2.128, 6.636], [5.73, 7.984, 10.689], [7.312, 4.166, 12.095], [9.746, 4.379, 5.507], [3.961, 7.389, 8.865], [6.796, 8.162, 7.412], [7.65, 5.815, 6.557], [4.055, 0.388, 7.992], [0.745, 3.134, 7.414], [0.824, -0.139, 13.611], [5.672, 5.834, 22.417], [9.077, 8.619, 20.116], [5.694, -0.613, 17.749], [10.75, 2.18, 15.943], [5.672, 1.95, 23.891], [7.33, 7.466, 19.84], [3.922, 3.246, 23.521], [7.469, 7.408, 16.486], [2.172, 1.95, 23.893], [7.424, 8.497, 23.518], [10.922, -0.533, 22.132], [7.422, 1.996, 21.936], [7.387, 0.776, 18.261], [5.675, 7.202, 23.888], [5.672, 9.642, 23.943], [7.525, 3.736, 18.314], [3.92, 1.995, 21.936], [2.264, 4.982, 18.54], [3.922, 8.496, 23.518], [5.821, 8.539, 16.215], [7.42, 3.246, 23.52], [10.851, 1.932, 19.831], [5.724, 0.789, 20.33], [5.711, 6.094, 20.343], [3.922, -0.532, 22.129], [4.558, 1.941, 14.075], [9.17, 5.832, 22.418], [10.926, 7.246, 21.932], [2.078, 8.585, 19.691], [9.128, 6.07, 20.162], [10.923, 8.494, 23.52], [2.189, 1.088, 20.208], [3.924, 4.718, 22.131], [0.923, 3.658, 14.532], [5.727, 3.256, 20.059], [2.172, 5.832, 22.416], [10.483, 8.722, 18.033], [9.935, 3.669, 16.849], [10.492, 1.011, 17.899], [9.173, 7.201, 23.889], [9.172, 9.643, 23.948], [7.418, 2.158, 19.79], [2.01, 1.26, 15.953], [2.188, 6.09, 20.276], [10.923, 1.994, 21.938], [9.069, -0.464, 18.622], [10.832, 7.502, 19.735], [4.105, 1.867, 19.841], [0.494, 6.083, 18.2], [5.674, 0.583, 22.418], [3.924, 7.245, 21.934], [2.172, 4.392, 23.944], [5.672, 4.392, 23.945], [5.656, 4.731, 18.698], [2.172, 0.582, 22.42], [9.174, 1.951, 23.893], [5.69, 8.667, 19.681], [3.691, 3.512, 18.683], [9.169, 4.392, 23.947], [7.421, 4.718, 22.131], [0.951, 3.592, 19.034], [7.426, 7.247, 21.933], [2.172, 7.2, 23.887], [7.425, -0.53, 22.13], [2.173, 9.641, 23.946], [3.885, 7.655, 19.782], [10.921, 3.246, 23.522], [2.467, 4.943, 16.528], [6.922, 6.332, 18.16], [9.184, 0.707, 20.278], [9.174, 0.583, 22.421], [10.92, 4.718, 22.133], [9.458, 6.458, 13.5], [7.632, 8.76, 17.988], [4.198, 0.863, 18.065], [4.011, 6.946, 16.17], [9.454, 4.593, 18.732], [3.942, 2.525, 16.342], [7.631, 3.902, 15.938], [5.62, 9.771, 11.431], [3.956, 8.7, 17.876], [0.497, 6.045, 15.786], [2.536, 5.264, 13.067], [4.033, 6.152, 18.393], [8.083, 3.247, 13.226], [9.2, 3.159, 20.078], [6.236, 5.045, 12.901], [1.953, -0.766, 17.403], [2.821, 0.7, 12.871], [1.972, 7.866, 15.903], [2.155, 2.718, 12.322], [5.48, 4.206, 16.716]]}, "notes_on_the_results": {"known_limit": "Where our DFT code holds a lanthanide's 4f shell in the core, it uses pslibrary's PAW files with an added f projector. That projector was set by agreement with VASP, so a repeat in VASP isn't wholly independent. "}, "run_times": ["melt and quench of 2 cells with the learned potential PET-MAD, 64 runs (164 atoms): 2,229 to 6,141 s each on 4 vCPUs (AMD EPYC, Intel Xeon).", "r²SCAN relaxation in our DFT code, 128 runs (164 atoms): 141 to 1,591 s each on 16 vCPUs (AMD EPYC, Intel Xeon).", "HSE06 single point in our DFT code, 4 runs (164 atoms): 401 to 1,098 s each on 16 vCPUs (AMD EPYC, Intel Xeon)."]}